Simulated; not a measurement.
{"fragment": "SiIN(CH3)2", "formula": "SiC2H6NI", "face": "C54-TiSi₂(111)", "about": "Part of a network of reactions for the thermal atomic layer deposition of TiSi2 on itself. The slab was cut from the crystal at rev-vdW-DF2's lattice (a = 4.805, b = 8.267, c = 8.541 Å), and is 6.9 Å thick, with its lowest 42% of atoms held and Si outermost. In rev-vdW-DF2 it had the lowest surface energy of 26 endings of 9 low-index faces that aren't polar, each in its smallest cell, at chemical potentials midway between those of the film's equilibria with its two neighbouring solids. In rev-vdW-DF2's tests of this slab with Cl, CO and an adatom, a finer k-mesh than the energies' moved an energy of adsorption by up to 0.01 eV (1.1%), a wider cell (where the site was the same) by 0.006 eV (0.5%), and more held layers by 0.04 eV (3.5%), where the percentages are of those energies' mean size. The film is taken to be this form of the crystal, though it may grow in another, or be amorphous.", "method": "Plane-wave PAW DFT. rev-vdW-DF2 made the structures and vibrations, from starts that learned potentials proposed, and r²SCAN+rVV10, optB88-vdW and RPBE are single points on those structures. optB88-vdW is close kin to rev-vdW-DF2, so their agreement shows little, and RPBE has no dispersion, so it binds large fragments too weakly. A star marks what is adsorbed. Each fragment is alone in its cell on a clean face, where a film that grows is crowded and rough. Energies are electronic, with no zero-point energy unless they say so. The slab is Ti24Si48, with its lowest 30 atoms held, in a cell of 1.36 nm² by 25 Å, with a dipole correction. Its k-mesh is 2×2 shifted for structures and 3×3 for energies, which are extrapolated from a Gaussian smearing of 0.2 eV. Each energy had a search for lower electronic states. rev-vdW-DF2's also tested for a magnet, and the other methods have spin only where it found one. Free molecules and solids were relaxed in rev-vdW-DF2 too, in cells and meshes of their own, and each method has one cutoff for them and the slab. Atoms count as bonded within 1.22 times the sum of their covalent radii plus 0.1 Å, and hollows of different stacking aren't told apart. Wavenumbers are with the slab held still, so by the reduced mass the stretch of a bond to one of its atoms is too low, by up to about half where that atom is much the lighter.", "search": "The learned potential PET-MAD relaxed 112 starts, which were made by docking it at random sites. It then tried 96 changes to the lowest. Another learned potential relaxed 144 more starts. DFT relaxed 5 of the proposed structures.", "known_errors": ["Against 9 binding energies of H, O and small molecules on Ru, Rh and Ir, derived from measurements, the mean absolute error was 0.33 eV (29% of the mean size) in rev-vdW-DF2, 0.49 (43%) in r²SCAN+rVV10, 0.33 (29%) in optB88-vdW and 0.29 (25%) in RPBE. In rev-vdW-DF2, all of them were too strong. RPBE's error is mostly that of NH₃ and two alkanes, which it binds too weakly or not at all. In rev-vdW-DF2, 7 differences between them of over 0.2 eV (0.61 on average) were 25% off, and 100% had the right sign. So rev-vdW-DF2 missed our pass mark (0.2 eV and 25%, with differences under 50% off and 85% right in sign). Trends between faces are barely tested. No measured case had a halogen, a precursor or a large ligand, or was on Mo or a compound.", "A random 75 early fragments were searched again, about three times as hard and from another seed. In rev-vdW-DF2 that found a state over 0.1 eV lower (3% of a mean formation energy) in 6 of them, by at most 0.8 eV. The larger ones among them had had about 50 to 65 starts on PET-MAD, where later ones have 112."], "first_starts_that_became_something_else_on_PET-MAD": {"SiN(CH3)2* + I*": 11}, "formation_energy_eV": {"reaction": "2 CH4(g) + NH3(g) + SiH4(g) + HI(g) → SiIN(CH3)2* + 5 H2(g)", "rev-vdW-DF2": -0.28, "r²SCAN+rVV10": -0.01, "optB88-vdW": -0.28, "RPBE": 1.34, "range": "1.62 eV, 339% of their mean size (0.27 eV without RPBE)", "signs": "differ, but only by RPBE's"}, "in_rev-vdW-DF2": {"bonded": "N to 1 Si; Si to 2 Si and 1 Ti", "bonds_to_the_slab_Å": {"N5–Si(s)": [2.06], "Si10–Ti(s)": [2.43], "Si10–Si(s)": [2.48, 2.75]}, "own_bonds_Å": {"C1–N5": 1.48, "N5–C6": 1.48, "N5–Si10": 1.87, "Si10–I11": 2.5}, "bader_charge_e": -0.41, "bader_charges_e": {"C1": 0.28, "N5": -1.49, "C6": 0.28, "Si10": 0.81, "I11": -0.47}, "work_function_eV": {"clean": 4.68, "with_it": 4.13}, "d_band_centre_of_the_bonded_atoms_when_clean_eV": 1.13, "largest_move_of_a_slab_atom_Å": 0.26, "wavenumbers_cm-1": "25 35 78 88 128 141 177 191 227 259 295 337 387 445 537 875 1012 1069 1103 1138 1209 1382 1407 1421 1428 1440 1448 2918 2925 2992 2999 3006 3012", "poses_and_their_eV_above_it_on_the_structures_mesh": [["N to 1 Si; Si to 2 Si and 1 Ti", 0.0], ["N to 1 Si; Si to 3 Si and 1 Ti", 0.38], ["N to 1 Si; Si to 3 Si and 2 Ti; I to 1 Ti", 0.4]], "structure_Å": "C1 0.00 0.00 2.54; H2 0.01 -0.56 3.49; H3 0.36 1.03 2.71; H4 0.67 -0.49 1.82; N5 -1.37 0.06 2.00; C6 -2.29 0.73 2.95; H7 -3.30 0.77 2.53; H8 -2.32 0.18 3.90; H9 -1.94 1.76 3.12; Si10 -2.13 -1.48 1.25; I11 -2.27 -3.09 3.17; Si(s) -1.53 0.96 0.15; Ti(s) -2.89 -1.03 -1.01; Si(s) -0.91 -2.58 -0.61"}, "run_times": ["a search for a fragment's poses with the learned potential PET-MAD (83 atoms): 475 s on 16 vCPUs (AMD EPYC).", "relaxations with a learned potential, and not DFT (83 atoms): 18 s on one shared H100.", "rev-vdW-DF2 relaxation of a slab, 6 runs (72 to 83 atoms): 25 to 314 s each on 16 vCPUs (AMD EPYC).", "rev-vdW-DF2 single point on a slab, with a search for lower electronic states, 3 runs (72 to 83 atoms): 14 to 272 s each on 16 vCPUs (AMD EPYC).", "r²SCAN+rVV10 single point on a slab, with a search for lower electronic states, 2 runs (72 to 83 atoms): 85 to 167 s each on 16 vCPUs (AMD EPYC).", "optB88-vdW single point on a slab, with a search for lower electronic states, 2 runs (72 to 83 atoms): 27 to 66 s each on 16 vCPUs (AMD EPYC).", "RPBE single point on a slab, with a search for lower electronic states, 2 runs (72 to 83 atoms): 19 to 39 s each on 16 vCPUs (AMD EPYC).", "rev-vdW-DF2 force constants of an adsorbate by finite differences in the DFT code, 2 runs (83 atoms): 511 to 595 s each on 16 vCPUs (AMD EPYC)."]}